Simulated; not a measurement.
{"conductor": "WSi2 (C11b)", "space_group": "I4/mmm (139)", "shape": "a free-standing wire along [110]", "atoms_in_the_bare_cut's_repeat": "W6Si12", "nominal_diameter_nm_at_r²SCAN's_lattice": 0.82, "series": ["The wires of WSi2 (C11b) along [110]", "Conductors' bare wires of about 0.8 nm in diameter"], "about": "The ballistic conductance counts the channels that are open along the current, with the atoms at rest. It's the most that this perfect periodic structure could pass, with ideal contacts, and isn't a resistivity: a real line conducts far less once it's longer than a mean free path, and roughness can scatter its surface's states most.", "method": "Plane-wave PAW DFT in VASP, in r²SCAN, PBEsol, RPBE and PBEsol+SOC, at 450 eV, with the datasets Si and W_sv, about 11 Å of vacuum and no dipole correction. The structure is r²SCAN's, and in PBEsol and RPBE it's scaled evenly to that method's own bulk volume, without being relaxed again. PBEsol+SOC adds spin–orbit coupling to PBEsol's converged potential, without further self-consistency. The self-consistent run, which gives the work function, has a Gaussian smearing of 0.06 eV, and k-points that span 60 Å or more. In its fixed potential we took the bands and their slopes at 46 k-points in r²SCAN, on a mesh that is 3 times as fine near the Fermi level. Our own script then continued each level linearly across its cell of that mesh, found the chemical potential at 300 K, and averaged the number of open channels over the electrons' energies. The bulk's values are calculated likewise, along the same direction. The nominal diameter and cross-section are those of a cylinder that holds the conductor's atoms at the bulk's mean volume for an atom. The excess energy is at 0 K, over as much of the bulk crystal as its atoms make. 1 fΩ m² is 10⁻¹⁵ Ω m², and one quantum is 77.5 µS.", "structure_found_by": "Of the round cuts of about this diameter through the crystal, we took the one that breaks the fewest bonds for its girth and keeps near the formula, by a count of bonds and not by DFT. It keeps r²SCAN's bulk lattice along its axis, in the shortest repeat. PBEsol relaxed all its atoms, both as cut and from a shaken start with no symmetry. The shaken one ended no lower, to within 7 meV, so r²SCAN then relaxed the other. Longer repeats and other packings weren't searched, so it needn't be the lowest form, and a real wire might reconstruct or break up. r²SCAN's relaxation has 0.1 eV of smearing, and k-points that span 40 Å or more. With those it also tried a start with parallel moments and one with mixed signs. No moment of 0.1 μB stayed that lowers the cell by 3 meV, so the final runs start with no spin. r²SCAN was also searched again with its final run's settings, from parallel and mixed moments, and the lowest settled state is taken if it's over 3 meV lower, in that method alone and with no further relaxation.", "tests": "Our sums gave free electrons' exact conductance within 1% in one, two and three dimensions, but they can miscount at a node or a small gap, usually upwards, unless the mesh there is very fine. Several metals' bulk conductances are within about 1% of those that a second code, our DFT code, gave by another method, and CoSi's and CuAl2's within 3%. A finer mesh moved most tested bulks' by at most about 1%. In six wires, of Cu, Ru, Mo, NiAl, CoSi and NbAs, a cutoff of 600 eV, 5 Å more vacuum or denser k-points in the self-consistent run moved r²SCAN's conductance by at most 1.3%, its excess energy by 0.2% and its work function by 0.09 eV (2%). Two other settings matter more. ", "lab_check": "The conductance hasn't been checked against measurements. The work functions missed our check, on 24 clean faces of ten elements, in films of 1.5 nm or more, against Derry, Kern and Worth's recommended values (as arXiv:1902.07811 quotes them). On average r²SCAN's were 0.28 eV (5.9%) off, PBEsol's 0.20 eV (4.2%) and RPBE's 0.41 eV (8.7%), mostly too low, where our mark was 5%. Their changes between faces were 38 to 43% off, against a mark of 35%, though about 89% had the right sign.", "doubts": ["Some of these results are doubtful; see the notes after them."], "results": {"r²SCAN": {"ballistic_conductance_along": {"[110]": {"in_quanta_of_2e2_over_h": 4.11, "per_area_of_the_cross_section_per_fOhm_m2": 0.599, "the_bulk's_per_fOhm_m2": 0.131, "over_the_bulk's": 4.57, "quanta_with_the_chemical_potential_shifted_by_eV": {"-0.2": 4.0, "-0.1": 4.03, "+0.1": 4.17, "+0.2": 4.87}, "conductivity_over_the_bulk's_if_all_states_had_one_lifetime": 2.67}}, "density_of_states_at_the_chemical_potential_per_eV_and_atom_of_the_conductor": 0.517, "the_bulk's_density_of_states": 0.0638, "work_function_eV": 4.67, "excess_energy_eV_per_atom": 0.874, "excess_energy_per_nominal_surface_J_m2": 2.15}, "PBEsol": {"lengths_scaled_by": 0.9988, "ballistic_conductance_along": {"[110]": {"in_quanta_of_2e2_over_h": 4.99, "per_area_of_the_cross_section_per_fOhm_m2": 0.729, "the_bulk's_per_fOhm_m2": 0.138, "over_the_bulk's": 5.3, "quanta_with_the_chemical_potential_shifted_by_eV": {"-0.2": 4.0, "-0.1": 4.09, "+0.1": 4.22, "+0.2": 4.71}, "conductivity_over_the_bulk's_if_all_states_had_one_lifetime": 2.78}}, "density_of_states_at_the_chemical_potential_per_eV_and_atom_of_the_conductor": 0.647, "the_bulk's_density_of_states": 0.073, "work_function_eV": 4.67, "excess_energy_eV_per_atom": 0.963, "excess_energy_per_nominal_surface_J_m2": 2.37}, "RPBE": {"lengths_scaled_by": 1.0097, "ballistic_conductance_along": {"[110]": {"in_quanta_of_2e2_over_h": 4.74, "per_area_of_the_cross_section_per_fOhm_m2": 0.677, "the_bulk's_per_fOhm_m2": 0.133, "over_the_bulk's": 5.1, "quanta_with_the_chemical_potential_shifted_by_eV": {"-0.2": 4.0, "-0.1": 4.07, "+0.1": 4.59, "+0.2": 4.74}, "conductivity_over_the_bulk's_if_all_states_had_one_lifetime": 2.79}}, "density_of_states_at_the_chemical_potential_per_eV_and_atom_of_the_conductor": 0.628, "the_bulk's_density_of_states": 0.0739, "work_function_eV": 4.53, "excess_energy_eV_per_atom": 0.77, "excess_energy_per_nominal_surface_J_m2": 1.85}, "PBEsol+SOC": {"lengths_scaled_by": 0.9988, "ballistic_conductance_along": {"[110]": {"in_quanta_of_2e2_over_h": 2.72, "per_area_of_the_cross_section_per_fOhm_m2": 0.397, "the_bulk's_per_fOhm_m2": 0.132, "over_the_bulk's": 3.01, "quanta_with_the_chemical_potential_shifted_by_eV": {"-0.2": 3.5, "-0.1": 2.17, "+0.1": 3.24, "+0.2": 4.41}, "conductivity_over_the_bulk's_if_all_states_had_one_lifetime": 1.14}}, "density_of_states_at_the_chemical_potential_per_eV_and_atom_of_the_conductor": 0.522, "the_bulk's_density_of_states": 0.073}}, "agreement_on_the_conductance_per_area": {"[110]": {"range_across_methods_as_percent_of_their_mean": 55, "it_is": "above the bulk's in every method"}}, "inside_the_wire": {"about": "In r²SCAN. The shares of the conductance along [110] weigh each state by its projections on the atoms' spheres, which favour d orbitals.", "a_bond_joins_atoms_of_the_ideal_cut_within_A": 3.13, "percent_of_the_bulk's_bonds_lost": 31, "mean_change_in_a_bond's_length_percent": -1.6, "widest_distance_across_between_nuclei_A": 7.9, "percent_of_atoms_that_lost_a_bond": 89, "percent_of_the_conductance_on_those": 99}, "structure_in_r²SCAN": {"repeat_A": [[4.5451, 0.0, 0.0]], "currents'_directions": {"[110]": [1.0, 0.0, 0.0]}, "atoms_A": [["Si", 2.273, 4.725, 8.797], ["Si", 0.0, 4.725, 7.571], ["W", 0.0, 4.725, 10.088], ["W", 2.273, 4.725, 6.28], ["Si", 0.0, 7.018, 8.743], ["Si", 0.0, 2.432, 8.743], ["Si", 2.273, 7.018, 7.625], ["Si", 2.273, 2.432, 7.625], ["W", 2.273, 6.844, 10.138], ["W", 0.0, 6.844, 6.23], ["W", 2.273, 2.606, 10.138], ["W", 0.0, 2.606, 6.23], ["Si", 2.273, 4.725, 11.348], ["Si", 0.0, 4.725, 5.02], ["Si", 0.0, 7.469, 11.003], ["Si", 0.0, 1.981, 11.003], ["Si", 2.273, 7.469, 5.365], ["Si", 2.273, 1.981, 5.365]]}, "notes_on_the_results": {"doubts": ["An atom moved by 0.6 Å from the ideal cut, so this has partly rebuilt itself, and may no longer have the named faces or the crystal's packing."]}, "run_times": ["r²SCAN relaxation of a bulk crystal, in VASP, 2 runs (3 atoms): 59 to 133 s each on 16 vCPUs (AMD EPYC, Intel Xeon).", "r²SCAN bands of a bulk crystal, in VASP (3 atoms): 1,541 s on 32 vCPUs (Intel Xeon).", "PBEsol relaxation of a bulk crystal, in VASP, 2 runs (3 atoms): 16 to 63 s each on 16 vCPUs (AMD EPYC, Intel Xeon).", "PBEsol bands of a bulk crystal, in VASP (3 atoms): 377 s on 32 vCPUs (Intel Xeon).", "RPBE relaxation of a bulk crystal, in VASP, 2 runs (3 atoms): 25 to 100 s each on 16 vCPUs (AMD EPYC, Intel Xeon).", "RPBE bands of a bulk crystal, in VASP (3 atoms): 729 s on 32 vCPUs (AMD EPYC).", "PBEsol bands with spin–orbit coupling of a bulk crystal, in VASP (3 atoms): 2,118 s on 32 vCPUs (Intel Xeon).", "PBEsol relaxation of a wire, in VASP, 2 runs (18 atoms): 240 to 265 s each on 32 vCPUs (AMD EPYC, Intel Xeon).", "r²SCAN relaxation of a wire, in VASP (18 atoms): 263 s on 32 vCPUs (AMD EPYC).", "r²SCAN single point of a wire, in VASP, 4 runs (18 atoms): 205 to 512 s each on 32 vCPUs (AMD EPYC, Intel Xeon).", "r²SCAN bands of a wire, in VASP (18 atoms): 1,119 s on 32 vCPUs (AMD EPYC).", "r²SCAN single point of a bulk crystal, in VASP (3 atoms): 229 s on 16 vCPUs (Intel Xeon).", "PBEsol bands of a wire, in VASP (18 atoms): 433 s on 32 vCPUs (AMD EPYC).", "PBEsol single point of a bulk crystal, in VASP (3 atoms): 71 s on 16 vCPUs (Intel Xeon).", "RPBE bands of a wire, in VASP (18 atoms): 347 s on 32 vCPUs (Intel Xeon).", "RPBE single point of a bulk crystal, in VASP (3 atoms): 90 s on 16 vCPUs (Intel Xeon).", "PBEsol bands with spin–orbit coupling of a wire, in VASP (18 atoms): 1,794 s on 32 vCPUs (AMD EPYC)."]}